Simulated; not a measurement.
{"formula": "Ta3Ga", "space_group": "Cmcm", "property": "orbital make-up of the electronic states", "method": {"name": "r²SCAN, with Löwdin's projections of the states", "program": "our DFT code", "known_error": "In our tests on 61 crystals, our DFT code and VASP agreed within 0.05 eV on a centre and 1 point on a share nine times in ten, but another choice of orbitals often changes a share by 10 to 60% of itself, and typically moves a centre by 0.1 eV, or by 0.3 for an early metal's d and 0.7 for a metal's p."}, "notes": ["Our DFT code projects the states on free atoms' orbitals, made orthogonal by Löwdin's method, and our own script averages over energy, so counts and shares are approximate.", "A shell's centre is the mean energy of the middle 80% of its filled states, over all its element's atoms, and its marks are the means around their 10% and 90% points. Its count includes its share of the bonds, so a formally empty shell has one too.", "Energies are from the Fermi level, and states are counted down to −17 eV. A shell may have gaps between its marks, so its centre is a mean and needn't be a level. Weight in a distant band can pull a mark far out, and the centre too.", "Densities of states are of both spins, and are converged to about 5%, except beside narrow peaks and in dips. Those at the Fermi level are averaged over about 0.1 eV, so beside a steep edge they take in its tail.", "The rest of the states lies in shells that aren't named, such as most elements' outer s, or in no orbital, as between the atoms. Most metals' empty p shells aren't projected on, so their neighbours' counts and shares take in part of that weight.", "These states are calculated without spin–orbit coupling, which would split Ta 5d."], "caution": "The crystal's structure or ground state is in some doubt; see the notes after the results.", "structure": {"cell": {"a": 6.201, "b": 9.487, "c": 4.65}, "sites": [["Ta", "4c", 0, 0.1327, 0.25], ["Ta", "8g", 0.2385, 0.3919, 0.25], ["Ga", "4c", 0, 0.6574, 0.25]], "relaxed_in": "r²SCAN", "starting_structure": "a calculated one from the Alexandria database"}, "values": {"filled_shells": {"Ta 5d": {"electrons_per_atom": 4.0, "centre_eV": -2.13, "lower_mark_eV": -4.8, "upper_mark_eV": -0.6}, "Ga 4s": {"electrons_per_atom": 1.1, "centre_eV": -7.49, "lower_mark_eV": -9.0, "upper_mark_eV": -3.9}, "Ga 4p": {"electrons_per_atom": 2.5, "centre_eV": -3.18, "lower_mark_eV": -5.9, "upper_mark_eV": -0.9}}, "states_at_the_fermi_level_per_eV_per_atom": 0.39, "mean_states_per_eV_per_atom_in_ranges_from_the_fermi_level": {"−1.5 to 0 eV": 0.92, "−0.3 to 0 eV": 0.42, "0 to 0.3 eV": 0.44, "0 to 1.5 eV": 0.59}, "shares_at_the_fermi_level_percent": {"Ta 5d": 86, "Ga 4p": 7, "Ga 4s": 1, "the rest": 7}, "states_at_the_fermi_level_per_eV_per_atom_of_its_element": {"Ta 5d": 0.44, "Ga 4s": 0.01, "Ga 4p": 0.1}}, "ground_state": {"method": "r²SCAN", "program": "our DFT code", "energy_above_hull_meV_per_atom": 49, "magnetic_order": "none"}, "notes_on_the_results": {"notes": ["Within 1.5 eV of the Fermi level the density of states, per eV and atom and averaged over about 0.1 eV, is highest (1.47) at −1.25 eV. It stays above half of that from −1.98 to −0.83 eV, which reaches beyond those 1.5 eV. Within 1.5 eV of the Fermi level it is lowest (0.36) at −0.05 eV.", "The remaining notes are on the crystal's structure and ground state.", "Learned potentials relaxed some other structures of this formula and put them higher, and DFT didn't calculate them, so one may still be lower."]}, "run_times": {"this_property": ["Our DFT code, r²SCAN single point with density of states (8 atoms, 392 k-points, 2,366-point k-mesh for the density of states): 18 s on 16 vCPUs (AMD EPYC)."]}}